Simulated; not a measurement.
{"title": "First ligand exchange, on β-Si₃N₄(0001) with 6.0 NH₂ and 6.0 NH per nm²: WOCl₄ binds at N–H and loses Cl as HCl", "sort": "first ligand exchange", "process": "Steps of this sort occur in a precursor's half-cycle of atomic layer deposition. These molecules and this surface are one of many combinations that were calculated for comparison, and need not be a working process.", "equation": "N–H* + WOCl₄ → N–WOCl₃* + HCl", "notation": "A star marks what is bound to the surface.", "surface": "β-Si₃N₄(0001) with 6.0 NH₂ and 6.0 NH per nm²", "molecules": ["WOCl₄, tetrachlorooxotungsten", "HCl, hydrogen chloride"], "series": [{"series": "on several surfaces: WOCl₄ binds at X–H and loses Cl as HCl", "what_changes": "the surface", "here": "β-Si₃N₄(0001) with 6.0 NH₂ and 6.0 NH per nm²"}, {"series": "on β-Si₃N₄(0001) with 6.0 NH₂ and 6.0 NH per nm²: MOCl₄ binds at N–H and loses Cl as HCl", "what_changes": "the central atom M", "here": "W"}, {"series": "on β-Si₃N₄(0001) with 6.0 NH₂ and 6.0 NH per nm²: a precursor of W binds at N–H and loses Cl as HCl", "what_changes": "the rest of the precursor", "here": "WOCl₄"}], "method": {"slab": "The slab was cut from the bulk crystal, with five atomic planes. Its lowest layers are held at the bulk's places, and their cut bonds are capped with H. Its top was annealed with the learned potential PET-MAD-S 1.6, and r²SCAN+rVV10 then chose among several forms. The cell has r²SCAN+rVV10's own lattice constants. The crystal's own narrow channels run straight through the slab, to its held back. For this record DFT relaxed all but the 60 held atoms of the slab's 159 (Si₄₅N₆₉H₄₅), in a periodic cell of 13.16 by 13.16 Å at 120° (1.50 nm²) that is 25 Å high. Any DFT that went into making the slab beforehand, as for its lattice constants, was done in our DFT code, another plane-wave PAW code.", "dft": "Plane-wave PAW DFT in VASP 6.6.1, with a cutoff of 500 eV, the Γ point alone, Gaussian smearing of 0.01 eV and a dipole correction. Each gas is one molecule in a box, at the same cutoff. The PAW datasets are VASP's Cl_h, H_GW, N_GW_new, O_GW_new, Si and W_sv_GW, whose projectors are applied in real space on slabs. Structures were converged on r²SCAN+rVV10's own forces, to 0.03 eV/Å unless a doubt says otherwise, by our optimiser, in which a learned potential only chooses the next point. Each energy is then a single point from a fresh start, with its total moment held at a whole number. Where a closed shell on a slab had orbitals that polarise easily, or a narrow gap, a start with opposed moments was tried too, and a triplet if that won, if the gap was narrow or, in r²SCAN+rVV10, if one atom had filled and empty levels close together. A molecule with a small gap was tried at other total moments. Other methods began from r²SCAN+rVV10's moments, and on a slab kept an open shell's total. The lowest state is given, and that search can miss a lower one. The values in HSE06-D3(BJ), rev-vdW-DF2 and RPBE are such single points on r²SCAN+rVV10's structures, and not those methods' own minima or saddles. RPBE has no dispersion term, so can put a state that dispersion binds, as it does a large adsorbed molecule, far too high. Short launches in RPBE start each run, seed its spins, and print the charges of r²SCAN+rVV10's orbitals, which they then hold still. Their energies and forces, of which VASP can warn, aren't used.", "search": "Paths were searched with the potential PET-MAD (PET-MAD-S 1.6, learned from r²SCAN without spin), with D3(BJ) added. From 26 choices of reacting atoms it relaxed 282 poses with the bonds half made, tried to climb from 36 of them to saddles, and drove the bonds from 20 other starts, and found 34 paths, repeats included. The choices were of these sorts: at an NH₂ bonded to one Si, with that group's own hydrogen; at an NH₂ bonded to one Si, with the proton brought to an NH bonded to two Si; at an NH₂ bonded to one Si, with the proton brought to an NH₂ bonded to one Si; at an NH bonded to two Si, with that group's own hydrogen; at an NH bonded to two Si, with the proton brought to an NH₂ bonded to one Si; at an NH bonded to two Si, with the proton brought to an NH bonded to two Si; at an NH bonded to two Si, with that group's own hydrogen, from a start that also touches an NH₂ bonded to one Si; at an NH₂ bonded to one Si, with that group's own hydrogen, from a start that also touches an NH bonded to two Si; and 1 more. A second learned potential made 192 further searches for saddles and relaxed 200 poses of the adsorbed gas. 7 of the lowest paths were then tried in DFT. A path, or another reaction altogether, may exist.", "zero_point_terms": "They are harmonic, from the vibrations of 14 atoms at and around the reacting bonds, with all the others held. Each is for r²SCAN+rVV10's own states, and needn't suit a method whose value is between others. DFT's are from central differences of 0.03 Å, which soften the turning of an X–H, so that a free H₂'s or HF's reads up to about 200i cm⁻¹. "}, "known_errors": ["This sort of step missed our check against measurements. Against 4 measured apparent activation energies, of silanes with silica's OH and of water with Al–CH₃, with zero-point terms added, r²SCAN+rVV10 was off by 0.27 eV on average (31% of their mean size), and too low in 2. On the same structures the error was 0.26 eV (30%) in HSE06-D3(BJ), 0.28 eV (33%) in rev-vdW-DF2, 0.48 eV (56%) in RPBE. Of 5 differences over 0.3 eV between those cases, r²SCAN+rVV10 had the right sign in 3, and was off by 0.45 eV (55%) on average. One reference was measured in supercritical CO₂, and one is our slope through two measured rates. No barrier of a metal precursor, or on a nitride, was checked. As a rough test of energies, one molecule's ligand exchanges in r²SCAN+rVV10 released this share of a whole cycle's measured heat, which includes the film's condensation: 72% for Al₂O₃. These checks, and any counts of repeated searches, are from calculations in our DFT code, another code. On our DFT code's structures for 81 cases, VASP's barriers and energies differed from that code's by a mean 0.016 eV in r²SCAN+rVV10 (1.4% of their mean size), by 0.009 eV or less in HSE06-D3(BJ) and RPBE (under 1%), and by 0.031 eV in rev-vdW-DF2 (3%). In the 38 quickest of 64 cases that were repeated whole, r²SCAN+rVV10's values differed by a median 0.013 eV (1%). But three of those searches ended with another path or site, and had values up to fourfold, or 1.5 eV, apart.", "In 97 random steps of this kind, searched with one potential, a second search with twice the tries found a path more than 0.1 eV lower, or one with no barrier, in 16, where barriers averaged 0.9 eV. Three slower ones hadn't ended, and neither search can find a mechanism that wasn't among its routes.", "In our DFT code, a finer k-mesh moved barriers and reaction energies by under 0.01 eV on average (under 1%), and by 0.17 eV at most.", "Energies are electronic ones, extrapolated to no smearing, with no zero-point, thermal or entropy terms and no spin–orbit coupling. They hold for this slab and coverage, and the slab's size wasn't varied for this case."], "doubts": ["Some of these results are doubtful; see the notes after them."], "reacting_bonds": {"where_the_product's_search_began": "at an NH₂ bonded to one Si, with the proton brought to an NH₂ bonded to one Si", "bonds_to_form": ["W160–N134"], "bonds_to_break": ["N134–H137", "W160–Cl162"], "pairs_that_the_search_drew_together": ["H137–Cl162", "H137–N143"]}, "outcome": "No path for this step was found, so the barrier is unknown. One search ended thus: “The search hadn't ended after 505 DFT calculations.” The product is the lowest that a separate search with the potential found, relaxed by DFT.", "values": [{"quantity": "barrier", "definition": "No path was found.", "eV": null}, {"quantity": "adsorption energy", "definition": "The energy of the adsorbed complex less that of the reactants apart. It's negative where the gas binds, before it reacts. Places near the reacting sites were searched, and DFT also began from the lowest pose of a separate search over the whole face.", "eV": {"r²SCAN+rVV10": -1.3, "HSE06-D3(BJ)": -1.48, "rev-vdW-DF2": -1.15, "RPBE": 0.19}, "agreement": "The slab's 3 methods with dispersion agree on the sign, and span 0.33 eV, or 25% of r²SCAN+rVV10's value. RPBE, without dispersion, has the opposite sign to r²SCAN+rVV10.", "zero_point_term_to_add_eV": {"r²SCAN+rVV10": 0.02}}, {"quantity": "reaction energy", "definition": "The energy of the products apart less that of the reactants apart. It's negative where the step releases energy.", "eV": {"r²SCAN+rVV10": -0.94, "HSE06-D3(BJ)": -1.32, "rev-vdW-DF2": -0.85, "RPBE": -0.04}, "agreement": "The slab's 3 methods with dispersion agree on the sign, and span 0.47 eV, or 50% of r²SCAN+rVV10's value. RPBE, without dispersion, has the same sign as r²SCAN+rVV10.", "zero_point_term_to_add_eV": {"r²SCAN+rVV10": -0.12}}], "notes": ["HSE06-D3(BJ)'s values, and any that build on them, are less sure for the adsorbed complex, where r²SCAN+rVV10's gap is under 0.3 eV, since exact exchange on so few k-points can open a false gap.", "HSE06-D3(BJ)'s exact exchange is on VASP's coarser grid (PRECFOCK = Fast). "], "states": {"about": "All of these are r²SCAN+rVV10's, unless a key names another method. An atom's number is its place in the cell, and a bonded neighbour is any atom within about 1.3 times the sum of the covalent radii, which at a saddle can be a mere contact. Energies count from the surface before the step, with any arriving gas far away. Stiff vibrations are the harmonic ones above 1300 cm⁻¹, of the atoms around the reacting bonds alone. A slab's gap and edges are those of the whole thin slab at its k-points, surface states and underside included, so they aren't the material's own. Where a molecule has no bound empty level, its LUMO is a state of its box. The dipole is the whole cell's, and is positive where its positive end is on top. Bader's charges are from VASP's smooth valence density, in basins that critic2 found, and in tests lay up to 0.23 e from those of our DFT code (about 6% of Si's, and 10% of H's). ", "in_order": [{"state": "the surface before the step", "is": "a minimum", "lengths_Å": {"N134–H137": 1.01, "H137–N143": 3.9}, "stiff_vibrations_per_cm": [1524, 1529, 3501, 3502, 3602, 3603], "bonded_neighbours_Å": {"N134": "H140 1.01, H137 1.01, Si86 1.73", "H137": "N134 1.01", "N143": "H149 1.01, H147 1.01, Si89 1.73"}, "bader_charges_e": {"N134": -1.67, "H137": 0.43, "N143": -1.67}, "gap_eV": {"r²SCAN+rVV10": 3.7, "HSE06-D3(BJ)": 4.14}, "band_edges_from_the_vacuum_eV": {"r²SCAN+rVV10": {"highest_filled": -4.24, "lowest_empty": -0.54}, "HSE06-D3(BJ)": {"highest_filled": -4.86, "lowest_empty": -0.72}}, "dipole_e_Å": 0.75}, {"state": "the arriving gas", "is": "a molecule of WOCl₄", "lengths_Å": {"W160–Cl162": 2.29}, "bonded_neighbours_Å": {"W160": "O161 1.68, Cl162 2.29, Cl163 2.29, Cl164 2.29, Cl165 2.29", "Cl162": "W160 2.29"}, "bader_charges_e": {"W160": 2.57, "Cl162": -0.46}, "homo_lumo_gap_eV": {"r²SCAN+rVV10": 2.36, "HSE06-D3(BJ)": 3.21}}, {"state": "the adsorbed complex", "is": "a minimum off the path, the lowest that was found with the gas whole, which may lie at another site", "energy_eV": -1.3, "lengths_Å": {"W160–Cl162": 2.28, "W160–N133": 2.22, "W160–H136": 2.65}, "stiff_vibrations_per_cm": [1528, 1533, 3521, 3522, 3618, 3619], "bonded_neighbours_Å": {"N133": "H136 1.03, H139 1.04, Si85 1.82, W160 2.22", "H136": "N133 1.03", "W160": "O161 1.70, N133 2.22, Cl162 2.28, Cl163 2.30, Cl164 2.32, Cl165 2.46", "Cl162": "W160 2.28"}, "bader_charges_e": {"N133": -1.63, "H136": 0.47, "W160": 2.64, "Cl162": -0.46, "sum over the atoms from the gas": -0.27}, "gap_eV": {"r²SCAN+rVV10": 0.19, "HSE06-D3(BJ)": 0.94}, "dipole_e_Å": -0.21, "other_bonds_since_the_reactants": "N133–W160 formed"}, {"state": "the surface after the step", "is": "a minimum", "lengths_Å": {"W160–N134": 1.77}, "stiff_vibrations_per_cm": [1548, 2819, 3478, 3593], "bonded_neighbours_Å": {"N134": "Si86 1.73, W160 1.77", "N143": "H149 1.01, H147 1.02, Si89 1.72", "W160": "O161 1.72, N134 1.77, Cl164 2.33, Cl165 2.35, Cl163 2.46"}, "bader_charges_e": {"N134": -1.54, "N143": -1.67, "W160": 2.55}, "gap_eV": {"r²SCAN+rVV10": 2.77, "HSE06-D3(BJ)": 3.74}, "band_edges_from_the_vacuum_eV": {"r²SCAN+rVV10": {"highest_filled": -6.05, "lowest_empty": -3.28}, "HSE06-D3(BJ)": {"highest_filled": -6.66, "lowest_empty": -2.92}}, "dipole_e_Å": -0.75, "other_bonds_since_the_reactants": "N104–H140 formed, and N134–H140 parted"}, {"state": "the leaving gas", "is": "a molecule of HCl", "lengths_Å": {"H137–Cl162": 1.28}, "stiff_vibrations_per_cm": [2970], "bonded_neighbours_Å": {"H137": "Cl162 1.28", "Cl162": "H137 1.28"}, "bader_charges_e": {"H137": 0.29, "Cl162": -0.29}, "homo_lumo_gap_eV": {"r²SCAN+rVV10": 7.8, "HSE06-D3(BJ)": 8.31}}]}, "structures": {"about": "Positions in Å of the reacting groups and the atoms that hold them, with the vacuum along +z. The slab is periodic in its plane, so two bonded atoms may be printed a cell apart. The minima and saddles are r²SCAN+rVV10's.", "the surface before the step": "Si86 1.54 9.81 13.02; Si89 3.90 11.62 13.02; N134 2.10 8.97 14.42; H137 2.03 9.50 15.28; H140 1.79 8.02 14.55; N143 4.34 12.53 14.42; H147 3.92 12.20 15.28; H149 5.32 12.74 14.55", "the surface after the step": "Si86 1.52 9.84 13.00; Si89 3.90 11.62 13.04; N134 1.91 8.89 14.39; H140 1.83 7.29 13.64; N143 4.30 12.50 14.46; H147 3.79 12.18 15.28; H149 5.28 12.63 14.68; W160 2.05 9.05 16.15; O161 1.94 10.74 16.45; Cl163 2.34 6.70 16.82; Cl164 -0.12 8.69 16.94; Cl165 4.36 9.11 16.55"}, "notes_on_the_results": {"doubts": ["By the surface after the step, N134–H140 parted too. The equation doesn't show that, and the energies include it."]}, "run_times": ["search for the step's paths with the learned potential PET-MAD and D3(BJ) (165 atoms): 11,681 s on 16 vCPUs (Intel Xeon).", "first guesses at the step's saddles with the learned potential PET-MAD and D3(BJ) (165 atoms): 564 s on 16 vCPUs (Intel Xeon).", "searches for saddles and their ends with a learned potential, and not DFT, 3 runs (165 atoms): 33 to 528 s each on one shared H100.", "turning groups about their bonds, with no energies: 4 s on 4 vCPUs (AMD EPYC).", "relaxations with a learned potential, and not DFT, 2 runs (163 to 165 atoms): 22 to 32 s each on one shared H100.", "checks of the proposed structures with the learned potential PET-MAD and D3(BJ), 2 runs (165 atoms): 49 to 1,433 s each on 8 vCPUs (AMD EPYC, Intel Xeon).", "r²SCAN+rVV10 relaxation in VASP, with the learned potential PET-MAD choosing the steps (159 atoms): 1,488 s on 16 vCPUs (AMD EPYC).", "r²SCAN+rVV10 single point in VASP, after a rough start in RPBE, 10 runs (159 to 165 atoms): 292 to 7,960 s each on 32 vCPUs (AMD EPYC, Intel Xeon).", "r²SCAN+rVV10 relaxation of a molecule in VASP, with the learned potential PET-MAD choosing the steps, 2 runs (2 to 6 atoms): 79 to 1,236 s each on 8 vCPUs (AMD EPYC).", "r²SCAN+rVV10 single point of a molecule in VASP, after a rough start in RPBE, 2 runs (2 to 6 atoms): 98 to 456 s each on 8 vCPUs (AMD EPYC).", "r²SCAN+rVV10 search for saddles and their ends in VASP, with the learned potential PET-MAD choosing the steps (165 atoms): 86,679 s on 32 vCPUs (AMD EPYC).", "r²SCAN+rVV10 relaxation in VASP, with the learned potential PET-MAD choosing the steps, 9 runs (163 to 165 atoms): 374 to 2,798 s each on 32 vCPUs (AMD EPYC, Intel Xeon).", "search for the lowest product with the learned potential PET-MAD and D3(BJ) (165 atoms): 667 s on 16 vCPUs (AMD EPYC).", "rev-vdW-DF2 single point of a molecule in VASP, after a rough start in RPBE, 2 runs (2 to 6 atoms): 35 to 302 s each on 8 vCPUs (Intel Xeon).", "RPBE single point of a molecule in VASP, after a rough start in RPBE, 2 runs (2 to 6 atoms): 16 to 126 s each on 8 vCPUs (Intel Xeon).", "HSE06-D3(BJ) single point of a molecule in VASP, after a rough start in RPBE, 2 runs (2 to 6 atoms): 21 to 588 s each on 8 vCPUs (AMD EPYC, Intel Xeon).", "rev-vdW-DF2 single point in VASP, after a rough start in RPBE, 3 runs (159 to 165 atoms): 269 to 4,692 s each on 16 vCPUs (AMD EPYC).", "RPBE single point in VASP, after a rough start in RPBE, 3 runs (159 to 165 atoms): 228 to 2,365 s each on 16 vCPUs (AMD EPYC).", "HSE06-D3(BJ) single point in VASP, after a rough start in RPBE, 3 runs (159 to 165 atoms): 506 to 751 s each on 32 vCPUs (AMD EPYC, Intel Xeon).", "r²SCAN+rVV10 force constants by finite differences in VASP, 3 runs (159 to 165 atoms): 6,633 to 9,386 s each on 32 vCPUs (AMD EPYC, Intel Xeon).", "r²SCAN+rVV10 force constants by finite differences in VASP, 2 runs (2 to 6 atoms): 263 to 1,340 s each on 8 vCPUs (AMD EPYC, Intel Xeon)."]}